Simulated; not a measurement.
{"formula": "Pb2NiPuO8", "space_group": "Cmmm", "property": "orbital make-up of the electronic states", "method": {"name": "r²SCAN+U (U = 2.4 eV on Ni and 1 eV on Pu), with Löwdin's projections of the states", "program": "dft", "known_error": "We haven't tested it with a U on an f shell, and without a U another choice of orbitals often changes a share by 10 to 60% of itself, and typically moves a centre by 0.1 eV, or by 0.3 for an early metal's d and 0.7 for a metal's p."}, "notes": ["The DFT code projects the states on free atoms' orbitals, made orthogonal by Löwdin's method, and our own script averages over energy, so counts and shares are approximate.", "A shell's centre is the mean energy of the middle 80% of its filled states, over all its element's atoms, and its marks are the means around their 10% and 90% points. Its count includes its share of the bonds, so a formally empty shell has one too.", "What a shell has below the lowest energy that is counted, as in the 2s bands of N, O and F, is left out, so its count can be short.", "Energies are from the valence-band top, and states are counted down to −12 eV, or −17 for Pb 6s. A shell may have gaps between its marks, so its centre is a mean and needn't be a level. Weight in a distant band can pull a mark far out, and the centre too.", "The U lowers the filled states of the shell that it acts on and raises the empty ones, so these figures depend on its size.", "In reality the 5f states of Pu are much changed by spin–orbit coupling and by correlation, which are left out, so their figures are only a rough guide.", "The shares of the highest filled and the lowest empty state are means over any states that are degenerate with them. Those within 0.3 eV can differ, since a flatter band nearby can outweigh that state.", "The rest of the states lies in shells that aren't named, such as most elements' outer s, or in no orbital, as between the atoms. Most metals' empty p shells aren't projected on, so their neighbours' counts and shares take in part of that weight.", "The d shell of Pu is wide enough to take in part of the neighbours' states, so its weight in the filled states can be too high.", "These states are calculated without spin–orbit coupling, which would split Pb 6p.", "The remaining notes are on the crystal's structure and ground state.", "In our tests on oxides, the gap in r²SCAN with a U missed measured ones by 0.5 eV on average, and was about as often too wide as too narrow.", "r²SCAN+U can choose the wrong magnetic order, or give one to a crystal that really has none."], "caution": "The crystal's structure or ground state is in some doubt; see the notes after the results.", "values": {"filled_shells": {"Pb 6s": {"electrons_per_atom": 0.9, "centre_eV": -7.17, "lower_mark_eV": -9.0, "upper_mark_eV": -4.8}, "Pb 6p": {"electrons_per_atom": 0.8, "centre_eV": -3.61, "lower_mark_eV": -5.0, "upper_mark_eV": -1.5}, "Ni 3d": {"electrons_per_atom": 8.2, "centre_eV": -2.57, "lower_mark_eV": -4.8, "upper_mark_eV": -0.7}, "Pu 6d": {"electrons_per_atom": 1.5, "centre_eV": -3.54, "lower_mark_eV": -5.6, "upper_mark_eV": -1.9}, "Pu 5f": {"electrons_per_atom": 4.7, "centre_eV": -1.82, "lower_mark_eV": -3.7, "upper_mark_eV": -0.4}, "O 2p": {"electrons_per_atom": 4.7, "centre_eV": -2.39, "lower_mark_eV": -5.0, "upper_mark_eV": -0.7}}, "shares_within_0.3_eV_of_the_valence_band_top_percent": {"O 2p": 50, "Pu 5f": 37, "Ni 3d": 8, "the rest": 4}, "shares_within_0.3_eV_of_the_conduction_band_bottom_percent": {"Pu 5f": 65, "O 2p": 22, "Pb 6s": 5, "Ni 3d": 1, "Pb 6p": 1, "the rest": 5}, "shares_of_the_highest_filled_state_percent": {"O 2p": 48, "Pu 5f": 46, "Ni 3d": 3, "the rest": 3}, "shares_of_the_lowest_empty_state_percent": {"Pu 5f": 53, "O 2p": 19, "Pb 6s": 16, "Ni 3d": 1, "the rest": 11}}, "structure": {"cell": {"a": 7.084, "b": 7.116, "c": 6.416}, "sites": [["Pb", "4k", 0, 0, 0.242], ["Ni", "2b", 0.5, 0, 0], ["Pu", "2c", 0.5, 0, 0.5], ["O", "4g", 0.2049, 0, 0], ["O", "4h", 0.1926, 0, 0.5], ["O", "8n", 0, 0.3166, 0.261]], "relaxed_in": "r²SCAN+U (U = 2.4 eV on Ni and 1 eV on Pu)", "starting_structure": "a calculated one from the Alexandria database"}, "ground_state": {"method": "r²SCAN+U", "program": "dft", "energy_above_hull_meV_per_atom": 111, "magnetic_order": "antiferromagnetic"}, "notes_on_the_results": {"notes": ["The remaining notes are on the crystal's structure and ground state.", "The crystal's relaxation began in space group C2/m with 12 atoms in the primitive cell, and ended within 0.03 Å of the higher symmetry of space group Cmmm.", "The ground state's moments on plutonium are the spins alone, without the orbital moments that spin–orbit coupling brings. The real moments on plutonium, and their order, may be quite different, or they may vanish.", "The electrons with a U may settle in several states, and this is the lowest that a search found in this cell."]}, "run_times": {"this_property": ["r²SCAN+U single point with density of states (24 atoms, 60 k-points, 594-point k-mesh for the density of states, spin-polarised): 5.1 min on 16 vCPUs (Intel Xeon)."]}}